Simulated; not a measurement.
{"formula": "Pb3ZrTi2O9", "space_group": "Cm", "property": "Pockels effect", "method": {"name": "r²SCAN perturbation theory for χ⁽²⁾, the Raman tensors, the Born charges and the vibrations at Γ, in a clamped cell at 0 K and at low optical frequency", "program": "The DFT code, with our own scripts for combining those by Veithen, Gonze and Ghosez's formula", "known_error": "In our tests on ten bulk crystals with gaps over 1.5 eV in r²SCAN, a main entry was typically 16% from the measured one and 0.6 to 1.3 times it, but three or four times off against films of AlN and GaN, and other entries were rougher."}, "notes": ["r is in Voigt's notation, with x along a, y along b and z normal to both. Symmetry gives the entries that aren't listed, and all change sign in the inverted crystal.", "Each largest value is over all polarisations of the light and directions of the field. The field's sense, which isn't given, is the one that makes r positive, and its parts' signs follow that.", "A field E changes the refractive index n by −n³rE/2.", "The electrons' and the ions' parts are given for the six largest entries only.", "Where a cation has a lone pair, as Pb, Bi and Sn can, r²SCAN can greatly overstate the polar distortion, as it did in PbTiO₃ and Sn₂P₂S₆.", "The values leave out spin–orbit coupling.", "The remaining notes are on the crystal's structure and ground state.", "The gap in r²SCAN is typically 20 to 30% too narrow, by our tests."], "structure": {"cell": {"a": 10.277, "b": 5.603, "c": 7.035, "beta": 85.87}, "sites": [["Pb", "2a", 0, 0, 0], ["Pb", "2a", 0.3346, 0, 0.3257], ["Pb", "2a", 0.6577, 0, 0.6918], ["Zr", "2a", 0.976, 0, 0.4957], ["Ti", "2a", 0.3055, 0, 0.8242], ["Ti", "2a", 0.6511, 0, 0.1651], ["O", "2a", 0.1192, 0, 0.6615], ["O", "2a", 0.4409, 0, -0.0332], ["O", "2a", 0.7878, 0, 0.3039], ["O", "4b", 0.0345, 0.2623, 0.297], ["O", "4b", 0.1962, 0.2527, -0.0254], ["O", "4b", 0.358, 0.2449, 0.6414]], "relaxed_in": "r²SCAN", "starting_structure": "a calculated one from the Materials Project"}, "values": {"largest_r_pm_per_V": 39.1, "largest_n3r_pm_per_V": 551, "largest_n3r_over_the_permittivity_along_the_field_pm_per_V": 8.12, "of_the_largest_r": {"light_polarised": "at θ = 72° from z and φ = 180° from x", "field": "at θ = 31° from z and φ = 180° from x", "electrons_part_pm_per_V": 1.75, "ions_part_pm_per_V": 37.4, "clamped_permittivity_along_the_field": 164.0, "vibrations_that_give_most": [{"frequency_cm-1": 34, "part_pm_per_V": 22.2, "kinetic_energy": "81% on Pb and 13% on O"}, {"frequency_cm-1": 219, "part_pm_per_V": 4.92, "kinetic_energy": "55% on O, 26% on Zr and 18% on Ti"}]}, "of_the_largest_n3r_over_the_permittivity": {"light_polarised": "at θ = 67° from z and φ = 180° from x", "field": "at θ = 83° from z and φ = 0° from x", "refractive_index": 2.419, "r_pm_per_V": 16.4, "electrons_part_pm_per_V": 1.75, "ions_part_pm_per_V": 14.6, "clamped_permittivity_along_the_field": 28.5, "vibrations_that_give_most": [{"frequency_cm-1": 34, "part_pm_per_V": 3.78, "kinetic_energy": "81% on Pb and 13% on O"}, {"frequency_cm-1": 219, "part_pm_per_V": 2.78, "kinetic_energy": "55% on O, 26% on Zr and 18% on Ti"}]}, "r_pm_per_V": {"r13": -27.8, "r62": 23.1, "r33": 20.2, "r11": 17.4, "r53": 17.3, "r42": 12.9, "r23": 9.2, "r51": -8.24, "r21": 5.11, "r31": -1.63}, "electrons_parts_pm_per_V": {"r13": -1.06, "r62": 1.36, "r33": 1.38, "r11": 1.32, "r53": 0.22, "r42": 0.91}, "ions_parts_pm_per_V": {"r13": -26.7, "r62": 21.7, "r33": 18.8, "r11": 16.1, "r53": 17.1, "r42": 12.0}, "refractive_indices_for_light_polarised": {"at θ = 76° from z and φ = 0° from x": 2.395, "at θ = 14° from z and φ = 180° from x": 2.464, "along b": 2.465}}, "ground_state": {"method": "r²SCAN", "program": "dft", "energy_above_hull_meV_per_atom": 20, "magnetic_order": "none"}, "notes_on_the_results": {"notes": ["The electrons' response keeps r²SCAN's own gap, which is about 2.8 eV on its k-mesh, though a mesh can miss the band edges. The cell is clamped, as above its acoustic resonances, so the part that a piezoelectric strain adds is left out.", "An assumed error of 0.06 eV/Å² in the force constants could change the largest r by about 4.55 pm/V.", "The product n³r is largest for about the same light and field as r."]}, "run_times": {"this_property": ["r²SCAN DFPT Raman tensors and χ⁽²⁾ with their ground state (15 atoms, 3×3×3 k-mesh, 4×4×4 k-mesh for the density and further k-points of its own for the field's response): 2.9 min on 16 vCPUs (AMD EPYC).", "r²SCAN DFPT Γ-point phonons, permittivity and Born charges with their ground state (15 atoms, 48 k-points, further k-points of its own for the field's response): 40 s on 16 vCPUs (AMD EPYC).", "r²SCAN DFPT Γ-point phonons with their ground state (15 atoms, 240 k-points): 98 s on 16 vCPUs (AMD EPYC).", "Together these used 83 vCPU-minutes."]}}